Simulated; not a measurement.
{"formula": "Ti3Ge", "space_group": "I-4", "property": "orbital make-up of the electronic states", "method": {"name": "r²SCAN, with Löwdin's projections of the states", "program": "our DFT code", "known_error": "In our tests on 61 crystals, our DFT code and VASP agreed within 0.05 eV on a centre and 1 point on a share nine times in ten, but another choice of orbitals often changes a share by 10 to 60% of itself, and typically moves a centre by 0.1 eV, or by 0.3 for an early metal's d and 0.7 for a metal's p."}, "notes": ["Our DFT code projects the states on free atoms' orbitals, made orthogonal by Löwdin's method, and our own script averages over energy, so counts and shares are approximate.", "A shell's centre is the mean energy of the middle 80% of its filled states, over all its element's atoms, and its marks are the means around their 10% and 90% points. Its count includes its share of the bonds, so a formally empty shell has one too.", "Energies are from the Fermi level, and states are counted down to −17 eV. A shell may have gaps between its marks, so its centre is a mean and needn't be a level. Weight in a distant band can pull a mark far out, and the centre too.", "Densities of states are of both spins, and are converged to about 5%, except beside narrow peaks and in dips. Those at the Fermi level are averaged over about 0.1 eV, so beside a steep edge they take in its tail.", "The rest of the states lies in shells that aren't named, such as most elements' outer s, or in no orbital, as between the atoms. Most metals' empty p shells aren't projected on, so their neighbours' counts and shares take in part of that weight.", "The remaining notes are on the crystal's structure and ground state.", "A real form can lie above another if it is made at high pressure or temperature. DFT can also misrank two forms, as r²SCAN puts rutile above anatase, and hcp Co above bcc."], "caution": "The crystal's structure or ground state is in some doubt; see the notes after the results.", "values": {"filled_shells": {"Ti 3d": {"electrons_per_atom": 2.9, "centre_eV": -1.15, "lower_mark_eV": -3.4, "upper_mark_eV": -0.3}, "Ge 4s": {"electrons_per_atom": 1.4, "centre_eV": -9.08, "lower_mark_eV": -9.8, "upper_mark_eV": -6.5}, "Ge 4p": {"electrons_per_atom": 3.4, "centre_eV": -2.93, "lower_mark_eV": -4.5, "upper_mark_eV": -1.3}}, "states_at_the_fermi_level_per_eV_per_atom": 0.82, "mean_states_per_eV_per_atom_in_ranges_from_the_fermi_level": {"−1.5 to 0 eV": 1.24, "−0.3 to 0 eV": 0.96, "0 to 0.3 eV": 0.75, "0 to 1.5 eV": 0.9}, "shares_at_the_fermi_level_percent": {"Ti 3d": 87, "Ge 4p": 3, "the rest": 9}, "states_at_the_fermi_level_per_eV_per_atom_of_its_element": {"Ti 3d": 0.96, "Ge 4s": 0.011, "Ge 4p": 0.11}}, "structure": {"cell": {"a": 10.205, "c": 5.143}, "sites": [["Ti", "8g", 0.0281, 0.1449, 0.2313], ["Ti", "8g", 0.0834, 0.6073, 0.0358], ["Ti", "8g", 0.1842, 0.7172, 0.4933], ["Ge", "8g", 0.037, 0.2081, 0.7264]], "relaxed_in": "r²SCAN", "starting_structure": "a calculated one from the Materials Project"}, "ground_state": {"method": "r²SCAN", "program": "our DFT code", "energy_above_hull_meV_per_atom": 16, "magnetic_order": "antiferromagnetic", "kind_of_order_is_decided_in_this_method": false}, "notes_on_the_results": {"notes": ["Within 1.5 eV of the Fermi level the density of states, per eV and atom and averaged over about 0.1 eV, is highest (1.82) at −0.80 eV. It stays above half of that from −1.03 to −0.08 eV. Within 1.5 eV of the Fermi level it is lowest (0.69) at +0.25 eV.", "The remaining notes are on the crystal's structure and ground state.", "Another structure of this formula, one built by analogy in space group P4_2/n, lies 10 meV per atom below the crystal.", "The magnetic order is undecided, since the lowest states are too close to rank with confidence. DFT often gives a metal weak moments that the real one lacks, so this one's may not be real."]}, "run_times": {"this_property": ["Our DFT code, r²SCAN single point with density of states (16 atoms, 8×8×8 k-mesh, 14×14×14 k-mesh for the density of states, spin-polarised): 16 min on 16 vCPUs (AMD EPYC)."]}}